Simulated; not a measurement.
{"formula": "Sc4RuBi", "space_group": "C2/c", "property": "magnetic ground state among collinear orders", "method": {"name": "r²SCAN", "program": "dft", "known_error": "On metals with no moment on V to Ni or in an f shell in our tests, it told rightly whether a magnet has a net moment or is an antiferromagnet in 4 of 7, gave moments to 7 of 18 that have no magnetic order, and made weak magnets' moments several times too large. Its competing phases and elements may have used any of our builds. Put on one zero, their energies agreed within 0.13 meV per atom in nine of ten, but about one magnetic run in fifty ended in another state."}, "notes": ["The moments are spins alone, and a site's is that within a sphere whose radius is about 0.4 of its atom's shortest bond.", "A label such as Sc1 counts that element's sites, in the structure's order.", "The values with spin–orbit coupling rest on a further run, with no atom moved and the spins started along c. All the others leave it out."], "caution": "Some of these results are doubtful; see the notes after them.", "values": {"magnetic_order": "ferromagnetic", "kind_of_order_is_decided_in_this_method": false, "net_moment_μB_per_formula_unit": 0.89, "magnetisation_T": 0.073, "site_moments_μB": {"Sc1": 0.09, "Sc2": 0.12, "Ru": -0.1}, "spin_polarisation_at_fermi_level_percent": -5, "with_spin_orbit": {"net_spin_moment_μB_per_formula_unit": 0.86}, "without_it_on_the_same_k_points": {"net_spin_moment_μB_per_formula_unit": 0.88}, "list_of_orders": [{"order": "parallel spins", "energy_meV_per_magnetic_atom": 0}, {"order": "no moments", "energy_meV_per_magnetic_atom": 2.6}]}, "structure": {"cell": {"a": 8.51, "b": 12.591, "c": 5.822, "beta": 114.49}, "sites": [["Sc", "8f", 0.1081, 0.167, 0.0693], ["Sc", "8f", 0.2283, 0.4285, 0.3476], ["Ru", "4e", 0, 0.0002, 0.25], ["Bi", "4e", 0, 0.6283, 0.25]], "relaxed_in": "r²SCAN", "starting_structure": "a calculated one from the Alexandria database"}, "ground_state": {"method": "r²SCAN", "program": "dft", "energy_above_hull_meV_per_atom": 58}, "notes_on_the_results": {"notes": ["By their coarse meshes of k-points, the list's energies can be several meV off.", "The polarisation is averaged over about 0.1 eV, and is negative since it favours the minority spin.", "In a separate calculation of its elastic constants at 0 K, a strain lowered the structure's energy, so it came out mechanically unstable. These values are for it undistorted.", "The magnetic order is undecided, since the lowest states are too close to rank with confidence. One of them has no moments, and the values are for another. DFT often gives a metal weak moments that the real one lacks, so this one's may not be real.", "No state is clearly lower than this one, of those found from seven collinear starts. The list's distances and energies, per Sc or Ru atom, are from rougher runs with fewer k-points, on the structure relaxed from parallel spins. With the two compared states relaxed and with the full k-points, the best other state lies 2.8 meV per Sc or Ru atom higher. One rougher run, whose opposed spins are slight within the atomic spheres, ended 1.5 meV per Sc or Ru atom above parallel spins, and isn't counted among the other states."]}}